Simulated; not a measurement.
{"formula": "Li4SeO5", "space_group": "C2/c", "property": "point defect", "of": {"defect": "Cl on O's site", "site": ["O", "8f", 0.178, 0.3288, 0.6596]}, "method": {"name": "HSE06 supercell at one k-point, with the atoms held where r²SCAN left them after a search in PBEsol, and corrected for its size", "program": "VASP 6.6.1, with our DFT code for the band gap and the permittivities, and pydefect 0.10.1 for the correction"}, "notes": ["Only the nearest neighbours are listed, so longer bonds may be left out.", "The remaining notes are on the crystal's structure and ground state.", "The gap in r²SCAN is typically 20 to 30% too narrow, by our tests."], "caution": "Some of these results are doubtful; see the notes after them.", "structure": {"cell": {"a": 8.692, "b": 5.725, "c": 7.797, "beta": 98.22}, "sites": [["Li", "8f", 0.1063, 0.1717, 0.4432], ["Li", "8f", 0.1984, 0.3354, 0.1464], ["Se", "4e", 0, 0.6714, 0.25], ["O", "4e", 0, 0.3711, 0.25], ["O", "8f", 0.0889, 0.1785, 0.9265], ["O", "8f", 0.178, 0.3288, 0.6596]], "relaxed_in": "r²SCAN", "starting_structure": "a calculated one from the Materials Project"}, "values": {"host_band_gap_eV": 4.81, "stable_charges": [1, 0, -1], "transition_levels": [{"charges": "+1/0", "above_valence_band_eV": 3.17, "below_conduction_band_eV": 1.64}, {"charges": "0/-1", "above_valence_band_eV": 3.61, "below_conduction_band_eV": 1.2}]}, "ground_state": {"method": "r²SCAN", "program": "our DFT code", "energy_above_hull_meV_per_atom": 0, "magnetic_order": "none"}, "notes_on_the_results": {"notes": ["Charges from +1 to −1 were calculated, in a supercell of 80 atoms whose images lie 9.7 Å apart. There, at one mean-value k-point, away from Γ, VASP relaxed 13 defect structures with PBEsol, and then, with r²SCAN, the best at each charge that the defect held. A relaxation stops, often at its first step in the second functional, once it is predicted to gain under 4 meV more in the first or 8 meV in the second, and that gain is counted. One that runs out of steps may have up to 50 meV left. The size correction (after Kumagai and Oba) uses a static permittivity of 5.8 to 12.8 by axis. Of three sites it is on the one that is lowest at a charge of +1, by 0.66 and 0.71 eV in PBEsol. Its other charges were started only there, and on another site its levels may differ.", "VASP then ran HSE06 on three of the defect's structures and on the perfect cell, with the atoms held. Those are the states that were stable in r²SCAN or might become so, and the hybrid hasn't tested any other charge. The valence-band top is the perfect cell's highest level, moved by r²SCAN's step from its k-point to the true top, and the gap of 4.8 eV is HSE06's by our DFT code.", "As the Fermi level rises through the gap, the defect's charge goes from +1 to 0, then −1. (+1/0) lies 3.17 eV above the valence-band top and 1.64 eV below the conduction-band bottom. (0/−1) lies 3.61 eV above the valence-band top and 1.20 eV below the conduction-band bottom.", "Counting from the valence-band top, the study from r²SCAN's energies, in the same gap, has (+1/0) at 2.94 eV; (0/−1) at 3.53 eV.", "At a charge of +1, it has 4 Li at 2.16 to 2.24 Å and 1 Se at 2.47 Å, where O had 1 Se at 1.79 Å and 4 Li at 1.93 to 2.14 Å, and lies 0.3 Å off the site. At a charge of 0, with one unpaired electron and 89% of the atoms' spin on three O and one Se, it has 4 Li at 2.09 to 2.25 Å and 1 Se at 2.55 Å, where O had 1 Se at 1.79 Å and 4 Li at 1.93 to 2.14 Å, and lies 0.5 Å off the site. At a charge of −1, it has 4 Li at 2.08 to 2.27 Å, where O had 1 Se at 1.79 Å and 4 Li at 1.93 to 2.14 Å (of which 1 Se is now 2.54 Å away), and lies 0.5 Å off the site.", "HSE06 often makes so wide a gap too narrow, by a few tenths of an eV or, in the widest, by over 2 eV, so levels may lie further from one edge or both than is given, and one just inside the true gap may be missed.", "The remaining notes are on the crystal's structure and ground state.", "Learned potentials relaxed some other structures of this formula and put them higher, and DFT didn't calculate them, so one may still be lower."], "on_the_method": {"known_error": "Twenty donors' levels were 0.13 eV from measured ones on average, but the eight deeper than 0.1 eV were 0.3 off and the worst 1.2."}}, "run_times": {"this_property": ["Our DFT code, r²SCAN single point (20 atoms, 48 k-points): 14 s on 4 vCPUs (Intel Xeon Platinum 8175M).", "Our DFT code, HSE06 single point with band energies (20 atoms, 30 k-points, bands at 2 k-points): 23 s on 16 vCPUs (AMD EPYC).", "Our DFT code, r²SCAN single point with band energies (20 atoms, 108 k-points, bands at 4 k-points): 7 s on 4 vCPUs (AMD EPYC).", "Our DFT code, r²SCAN DFPT Γ-point phonons, permittivity and Born charges with their ground state (20 atoms, 48 k-points, further k-points of its own for the field's response): 25 s on 16 vCPUs (AMD EPYC).", "pydefect, finite-size charge corrections, 14 runs: 2 to 3 s each on 4 vCPUs (AMD EPYC), summing to 34 s.", "Its runs, timed or not, include those on the perfect crystal, and the semilocal search for the defect's structures."]}}